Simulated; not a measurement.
{"formula": "Rb2UO4", "space_group": "I4/mmm", "property": "dielectric response", "method": {"name": "r²SCAN perturbation theory, at 0 K", "program": "dft", "known_error": "In our tests against measurements, in r²SCAN, electronic permittivities under 5, in transition metals' compounds, were typically 10% off (4 crystals), and static ones under 20 were 4% off (85, mostly measured at room temperature), but no tested crystal had Pa or a heavier actinide."}, "notes": ["The indices and the reflectance, at normal incidence, hold well below the gap and above the vibrations, and the polarisability is by Clausius and Mossotti's relation. A single permittivity is a mean over directions, and the single index and the reflectance follow from the mean electronic permittivity. The principal indices are listed lowest first, and the birefringence is their spread.", "Tensors have x along a and y in the plane of a and b, and a Born tensor is that of the atom at its site's listed position, with a row for each direction of the field. An element's sites are numbered in the structure's order.", "The listed frequencies are harmonic, at Γ and transverse, with each degenerate set given once. Stability away from Γ wasn't calculated.", "The values leave out spin–orbit coupling.", "The remaining notes are on the crystal's structure and ground state.", "Where empty 5f levels set the gap, that in r²SCAN can be far narrower than a hybrid functional's, and we haven't tested it against measurement.", "With spin–orbit coupling a gap in r²SCAN is usually too narrow, so it needn't be nearer the real one than the gap without."], "caution": "The crystal's structure or ground state is in some doubt; see the notes after the results.", "structure": {"cell": {"a": 4.363, "c": 13.939}, "sites": [["Rb", "4e", 0, 0, 0.3468], ["U", "2a", 0, 0, 0], ["O", "4c", 0, 0.5, 0], ["O", "4e", 0, 0, 0.1384]], "relaxed_in": "r²SCAN", "starting_structure": "a calculated one from the Materials Project"}, "values": {"static_permittivity": 11.3, "electronic_permittivity": 3.62, "ionic_permittivity": 7.63, "refractive_index": 1.9, "principal_refractive_indices": [1.742, 1.977, 1.977], "birefringence": 0.235, "reflectance_below_the_gap": 0.097, "electronic_polarisability_Å3_per_formula_unit": 14.8, "static_permittivity_tensor": [[13.7, 0, 0], [0, 13.7, 0], [0, 0, 6.35]], "electronic_permittivity_tensor": [[3.91, 0, 0], [0, 3.91, 0], [0, 0, 3.03]], "born_charges_e": [{"site": "Rb", "mean": 1.24, "tensor": [[1.18, 0, 0], [0, 1.18, 0], [0, 0, 1.35]]}, {"site": "U", "mean": 6.22, "tensor": [[6.95, 0, 0], [0, 6.95, 0], [0, 0, 4.76]]}, {"site": "O1", "mean": -2.62, "tensor": [[-1.13, 0, 0], [0, -5.99, 0], [0, 0, -0.74]]}, {"site": "O2", "mean": -1.73, "tensor": [[-1.09, 0, 0], [0, -1.09, 0], [0, 0, -3.0]]}], "infrared_active_frequencies_cm-1": [90, 108, 209, 251, 303, 424, 657], "permittivity_that_each_adds": [1.28, 0.73, 0.07, 2.37, 0.02, 2.81, 0.36], "other_optical_frequencies_cm-1": [78, 109, 220, 253, 674], "highest_polar_longitudinal_frequency_cm-1": 766}, "ground_state": {"method": "r²SCAN", "program": "dft", "energy_above_hull_meV_per_atom": 0, "magnetic_order": "none"}, "notes_on_the_results": {"notes": ["Of the 7.63 that the ions add to the mean permittivity, 2.81 comes from the vibration at 424 cm⁻¹ (kinetic energy 97% O), 2.37 from that at 251 cm⁻¹ (82% O and 18% U) and 1.28 from that at 90 cm⁻¹ (64% Rb and 29% U). The polar vibrations' mean frequency, weighted by what each adds and taken over inverse squares, is 166 cm⁻¹.", "The lowest optical vibration's kinetic energy is 100% Rb, and the highest one's 100% O.", "The structure's symmetry forbids piezoelectricity.", "The remaining notes are on the crystal's structure and ground state.", "Learned potentials relaxed some other structures of this formula and put them higher, and DFT didn't calculate them, so one may still be lower."]}, "run_times": {"this_property": ["r²SCAN DFPT Γ-point phonons, permittivity and Born charges with their ground state (7 atoms, 147 k-points, 256-point k-mesh for the field's response in a reduced basis, 448-point k-mesh for the sum of the electric susceptibility): 2.5 min on 16 vCPUs (AMD EPYC)."]}}